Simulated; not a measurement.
{"formula": "ZnMnTeO6", "space_group": "P-31c", "property": "electronic permittivity and Born charges", "method": {"name": "HSE06 perturbation theory, with the ions held, on the structure from r²SCAN+U (U = 1.7 eV on Mn), in its magnetic order and averaged over that order's domains", "program": "dft", "known_error": "In our tests of HSE06 on 15 magnetic insulators, beside four in which it gave no value or didn't finish, the electronic permittivity was typically 6% from the measured one, and no crystal's mean error was much over 10%, except in two compounds of Eu, whose values were 20 and 51% too high."}, "notes": ["The indices and the reflectance, at normal incidence, hold well below the gap and above the vibrations, and the polarisability is by Clausius and Mossotti's relation. A single permittivity is a mean over directions, and the single index and the reflectance follow from the mean electronic permittivity. The principal indices are listed lowest first, and the birefringence is their spread.", "Tensors have x along a and y in the plane of a and b, and a Born tensor is that of the atom at its site's listed position, with a row for each direction of the field.", "The structure's stability wasn't tested in HSE06.", "The values leave out spin–orbit coupling.", "The remaining notes are on the crystal's structure and ground state.", "In our tests on oxides, the gap in r²SCAN with a U missed measured ones by 0.5 eV on average, and was about as often too wide as too narrow.", "r²SCAN+U can choose the wrong magnetic order, or give one to a crystal that really has none."], "structure": {"cell": {"a": 4.981, "c": 8.979}, "sites": [["Zn", "2b", 0, 0, 0], ["Mn", "2c", "1/3", "2/3", 0.25], ["Te", "2d", "2/3", "1/3", 0.25], ["O", "12i", 0.0042, 0.3584, 0.1342]], "relaxed_in": "r²SCAN+U (U = 1.7 eV on Mn)", "starting_structure": "a calculated one from the Alexandria database"}, "values": {"electronic_permittivity": 4.73, "refractive_index": 2.18, "principal_refractive_indices": [1.932, 2.288, 2.288], "birefringence": 0.355, "reflectance_below_the_gap": 0.137, "electronic_polarisability_Å3_per_formula_unit": 12.8, "electronic_permittivity_tensor": [[5.23, 0, 0], [0, 5.23, 0], [0, 0, 3.73]], "born_charges_e": [{"site": "Zn", "mean": 2.87, "tensor": [[2.69, 0.22, 0], [-0.22, 2.69, 0], [0, 0, 3.24]]}, {"site": "Mn", "mean": 3.99, "tensor": [[4.76, 0, 0], [0, 4.76, 0], [0, 0, 2.44]]}, {"site": "Te", "mean": 5.12, "tensor": [[6.2, 0, 0], [0, 6.2, 0], [0, 0, 2.96]]}, {"site": "O", "mean": -2.0, "tensor": [[-2.29, -0.59, -0.01], [-0.78, -2.26, -0.63], [0.11, -0.61, -1.44]]}]}, "ground_state": {"method": "r²SCAN+U", "program": "dft", "energy_above_hull_meV_per_atom": 0, "magnetic_order": "antiferromagnetic"}, "run_times": {"this_property": ["HSE06 single point (36 atoms, 12 k-points, spin-polarised): 55 s on 16 vCPUs (AMD EPYC).", "HSE06 DFPT permittivity and Born charges with their ground state (36 atoms, 12 k-points, further k-points of its own for the field's response, spin-polarised): 11 min on 32 vCPUs (Intel Xeon).", "Together these used 6.3 vCPU-hours."]}}